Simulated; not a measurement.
{"formula": "MoCrRh6", "space_group": "P4/mmm", "property": "plasma frequency and Fermi velocity", "method": {"name": "r²SCAN", "program": "Our DFT code and BoltzTraP2 26.3.1", "known_error": "In our tests on 28 metals, its plasma frequencies missed the measured ones by 13% in the median and were mostly too high, most of all in the magnets Fe and FeSn, at 1.7 and 2.6 times the measured."}, "notes": ["BoltzTraP2 interpolated the bands from 2873 irreducible k-points. The sums over the Fermi surface are at 300 K, without spin–orbit coupling. The plasma frequency is Drude's, unscreened. All electrons are taken to have one mean free path λ, which isn't calculated. Correlations that make electrons heavier are left out.", "These are the figures of the magnetic order that is given, and can change much with that order.", "The remaining notes are on the crystal's structure and ground state.", "r²SCAN puts the magnetic metals Cr, Fe and Co too low in energy beside many of their compounds, so one that has been made can seem unstable, most of all where that element is among its competing phases.", "r²SCAN can give a metal moments that are too large, or that the real one lacks, and can choose the wrong order."], "structure": {"cell": {"a": 5.388, "c": 3.811}, "sites": [["Mo", "1a", 0, 0, 0], ["Cr", "1c", 0.5, 0.5, 0], ["Rh", "2f", 0, 0.5, 0], ["Rh", "4k", 0.2488, 0.2488, 0.5]], "relaxed_in": "r²SCAN", "starting_structure": "a calculated one from the Alexandria database"}, "values": {"plasma_frequency_eV": 5.72, "rms_fermi_velocity_1e5_m_per_s": 4.55, "resistivity_times_mean_free_path_1e-16_ohm_m2": 7.49, "lowest_plasma_frequency_eV": 5.46, "highest_plasma_frequency_eV": 5.84, "resistivity_times_mean_free_path_along_best_axis_1e-16_ohm_m2": 7.35, "resistivity_times_mean_free_path_along_worst_axis_1e-16_ohm_m2": 7.79, "spin_polarisation_of_current_percent": 7}, "ground_state": {"method": "r²SCAN", "program": "our DFT code", "energy_above_hull_meV_per_atom": 14, "magnetic_order": "ferromagnetic"}, "repeats": [{"of": "a sum over the Fermi surface", "report": ["Fermi surface at 300 K, on the structure that our DFT code relaxed, by BoltzTraP2 on VASP's bands in r²SCAN without spin–orbit coupling.", "The plasma frequency is 5.84 eV in the ab plane and 5.46 along c, with a root mean square of 5.72. The root-mean-square velocity is 4.55 × 10⁵ m/s.", "With one mean free path for all electrons, the resistivity times that path is 7.36 × 10⁻¹⁶ Ω m² in the ab plane and 7.81 along c, with a harmonic mean of 7.50.", "The mean plasma frequency is 4.18 eV for the majority spin and 3.90 eV for the minority spin, which add in squares. In this sum the two have 0.56 and 0.27 states per eV and atom, with root-mean-square velocities of 4.06 and 5.42 × 10⁵ m/s. With one relaxation time, the current's spin polarisation is 7%, in favour of the majority spin.", "Each run chooses its own uniform k-mesh, which here has 38,016 points, so part of any difference from another run may be the mesh's."], "run_times": {"this_calculation": ["BoltzTraP2, band interpolation and Boltzmann transport, 5 runs (8 atoms, 20 bands): from 8 s (180 irreducible k-points) to 99 s (2,873 irreducible k-points) on 4 vCPUs (AMD EPYC), summing to 2.8 min."]}}], "notes_on_the_results": {"notes": ["The plasma frequency is 5.84 eV in the ab plane and 5.46 along c, with a root mean square of 5.72.", "The resistivity times λ is 7.35 × 10⁻¹⁶ Ω m² in the ab plane and 7.79 along c, with a harmonic mean of 7.49.", "The mean plasma frequency is 4.19 eV for the majority spin and 3.90 eV for the minority spin, which add in squares. In these sums the two spins have 0.56 and 0.27 states per eV and atom, with root-mean-square velocities of 4.06 and 5.42 × 10⁵ m/s. With one relaxation time, the current's spin polarisation is 7%, in favour of the majority spin."]}, "run_times": {"this_property": ["Our DFT code, r²SCAN single point with band energies, 16 runs (8 atoms, 784 k-points, spin-polarised): from 12 s (bands at 80 k-points) to 26 s (bands at 320 k-points) on 16 vCPUs (AMD EPYC), summing to 5.4 min.", "BoltzTraP2, band interpolation and Boltzmann transport, 5 runs (8 atoms, 20 bands): from 8 s (80 irreducible k-points) to 91 s (2,873 irreducible k-points) on 4 vCPUs (AMD EPYC), summing to 2.5 min.", "Together these used 96 vCPU-minutes."]}}